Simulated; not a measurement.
{"formula": "K2Mo2O7", "space_group": "C2/m", "property": "refractive index and optical absorption", "method": {"name": "r²SCAN by independent particles, moved to HSE06's gap, without excitons, local fields, phonons or spin–orbit coupling", "program": "dft", "known_error": "In our tests on 54 crystals with direct gaps over 1.2 eV, it missed the refractive index measured below the gap by 3% on average, while Abbe numbers were about a quarter too high, and absorption near the edge was often only half the measured."}, "notes": ["The onsets share the error of HSE06's gap. In our tests on 35 oxides of early transition metals to which it gave over 4 eV, HSE06's gap was always wider than the measured one, mostly an edge of absorption, by 1.0 eV on average.", "The remaining notes are on the crystal's structure and ground state.", "In a wide-gap oxide of Ti, V, Nb, Ta, Mo or W, the gap in r²SCAN is typically 0 to 15% below the measured edge of absorption, by our tests."], "caution": "Some of these results are doubtful; see the notes after them.", "values": {"refractive_index_at_long_wavelengths": 1.74, "electronic_permittivity": 3.02, "refractive_index_at_589_nm": 1.78, "refractive_index_at_589_nm_by_polarisation": {"at 17° from a": 1.7, "along b": 1.81, "at 28° from c": 1.82}, "birefringence_at_long_wavelengths": 0.109, "birefringence_at_589_nm": 0.116, "abbe_number": 29, "onset_of_direct_absorption_at_1_per_μm_eV": 5.55, "onset_above_band_gap_eV": 0.04, "onset_of_direct_absorption_at_10_per_μm_eV": 5.57, "direct_absorption_at_589_nm_per_μm": 0, "efficiency_of_an_ideal_solar_cell_0.5_μm_thick_by_direct_absorption_percent": 0.0}, "structure": {"cell": {"a": 7.951, "b": 10.371, "c": 5.496, "beta": 101.41}, "sites": [["K", "4g", 0, 0.3056, 0], ["Mo", "4i", 0.2187, 0, 0.4158], ["O", "2c", 0, 0, 0.5], ["O", "4i", 0.374, 0, 0.6866], ["O", "8j", 0.2382, 0.137, 0.2416]], "relaxed_in": "r²SCAN", "starting_structure": "a calculated one from the Alexandria database"}, "ground_state": {"method": "r²SCAN", "program": "dft", "energy_above_hull_meV_per_atom": 32, "magnetic_order": "none"}, "notes_on_the_results": {"notes": ["Every transition is moved up by 1.07 eV, which makes the least direct gap 5.55 eV, as in HSE06. The band gap in HSE06 is 5.52 eV, and without phonons nothing is absorbed between the two.", "The transition across r²SCAN's least direct gap, at Γ, is weak: its Kane energy 2|p|²/m is 0.69 eV, as a mean over polarisations. The first transition at that point whose mean Kane energy is 1 eV or more lies 0.82 eV higher. But absorption is strong just above that gap, so the transition across the least direct gap doesn't describe the edge.", "The polarisations' onsets lie close together: their spread, from where one reaches 1 per μm to where all do, is 0.02 eV.", "Up to 13 eV, the mean ε₂, smoothed by 0.1 eV, has 6 peaks, of which the lowest in energy and the most prominent are 4.1 at 5.8 eV, 8.2 at 6.6 eV, 4.8 at 9.1 eV and 4.0 at 11.3 eV.", "The remaining notes are on the crystal's structure and ground state.", "The crystal lies 32 meV per atom above another structure of this formula, a measured one (COD 1530332) in space group P-1."]}, "run_times": {"this_property": ["HSE06 single point with band energies (11 atoms, 24 k-points, bands at 6 k-points): 8 s on 16 vCPUs (AMD EPYC).", "r²SCAN single point with independent-particle optics (11 atoms, 80 k-points, 98 bands, k·p interpolation between the k-points): 56 s on 4 vCPUs (Intel Xeon).", "r²SCAN single point with independent-particle optics (11 atoms, 80 k-points, 1 k-point for the optics, 33 empty bands): 20 s on 4 vCPUs (Intel Xeon).", "Together these used 7.2 vCPU-minutes."]}}